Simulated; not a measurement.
{"formula": "K2InNpO6", "space_group": "Fm-3m", "property": "band gap", "method": {"name": "HSE06, without phonons or spin–orbit coupling, but for the values that name the coupling", "program": "dft", "known_error": "In our three tests on gaps that end in an empty f level, HSE06 without spin–orbit coupling lay 0 to 1.1 eV above the measured optical gap."}, "notes": ["The change that spin–orbit coupling makes to the gap is from HSE06 made self-consistent with it."], "structure": {"cell": {"a": 8.348}, "sites": [["K", "8c", 0.25, 0.25, 0.25], ["In", "4a", 0, 0, 0], ["Np", "4b", 0.5, 0.5, 0.5], ["O", "24e", 0.2589, 0, 0]], "relaxed_in": "r²SCAN", "starting_structure": "a calculated one from the Alexandria database"}, "values": {"band_gap_eV": 2.86, "gap_type": "indirect, but nearly direct", "valence_top_at": "L", "conduction_bottom_at": "Γ", "least_direct_gap_eV": 2.88, "least_direct_gap_at": "L", "band_gap_with_spin_orbit_eV": 2.43, "least_direct_gap_with_spin_orbit_eV": 2.46}, "ground_state": {"method": "r²SCAN", "program": "dft", "energy_above_hull_meV_per_atom": 36, "band_gap_eV": 1.22, "band_gap_with_spin_orbit_eV": 0.86, "magnetic_order": "none"}, "run_times": {"this_property": ["HSE06 single point with band energies, 2 runs (10 atoms): 12 s (3×3×3 k-mesh, bands at 2 k-points) and 39 s (5×5×5 k-mesh, bands at 3 k-points) on 16 vCPUs (AMD EPYC).", "HSE06+SOC single point with band energies (10 atoms, 3×3×3 k-mesh, bands at 2 k-points): 57 s on 16 vCPUs (AMD EPYC).", "Together these used 29 vCPU-minutes."]}}